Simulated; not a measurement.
{"formula": "AgAuAl", "space_group": "P-6m2", "property": "optical response and colour of a metal", "method": {"name": "r²SCAN", "program": "dft", "known_error": "In our tests on 21 metals, its reflectance near 633 nm missed the measured one by 4 percentage points in the median, but by 19 to 28 in copper, TiN and AuAl₂, and in an earlier test by 38 in VN."}, "notes": ["The spectrum is that of independent particles, without local fields or spin–orbit coupling. The free electrons' damping isn't calculated, but taken as 0.1 eV. The transitions between bands are smeared by 0.1 eV, and their lifetimes, which would smooth peaks and dips, are left out.", "A reflectance is a flat surface's at normal incidence, and the colour is that of its mirror reflection in daylight. They and ε are means over polarisations. The film is free-standing and has that mean ε, and the sunlight is AM1.5G. The sphere is far smaller than the wavelength, and a value for a range is a mean over photon energy. The dip is the lowest clear local minimum from 390 to 750 nm, and its place is only rough.", "r²SCAN puts the filled d bands of Ag and Au too high, so any transitions from them begin too low, in a true metal by some tenths of an eV.", "The lowest plasmon is taken as the first energy at which ε₁ rises through zero with an ε₂ under 2, or under 5 if that zero is sharp. The strongest peak of energy loss can lie far higher. Over 8 eV ε₁ often grazes zero, so the plasmon can be many eV wide, and another zero could have counted. Its energy hasn't been tested against measurement."], "structure": {"cell": {"a": 4.458, "c": 2.935}, "sites": [["Ag", "1a", 0, 0, 0], ["Au", "1d", "1/3", "2/3", 0.5], ["Al", "1f", "2/3", "1/3", 0.5]], "relaxed_in": "r²SCAN", "starting_structure": "a calculated one from the Alexandria database"}, "values": {"unscreened_plasma_energy_of_free_electrons_eV": 6.95, "least_unscreened_plasma_energy_over_polarisations_eV": 5.8, "polarisation_of_plasmon_and_onset": "across c", "lowest_plasmon_eV": 12.06, "interband_onset_eV": null, "reflectance_percent": {"450 nm": 69, "550 nm": 71, "633 nm": 67, "650 nm": 66}, "permittivity_at_633_nm": {"ε1": -11, "ε2": 29}, "dip_in_reflectance": {"wavelength_nm": 720, "reflectance_percent": 63}, "interband_ε2": {"0.5 eV": 27, "0.75 eV": 42, "1 eV": 39, "1.25 eV": 28, "1.5 eV": 23, "2 eV": 28, "3 eV": 10, "5 eV": 3.6}, "plasmonic_quality_−ε1/ε2_at_633_nm": 0.38, "colour_CIELAB": {"L*": 87, "a*": -2, "b*": 0, "C*": 2}, "sunlight_absorbed_by_an_opaque_piece_percent": 28, "daylight_through_a_10_nm_film_percent": 17, "width_of_hyperbolic_range_eV": 0.0, "absorption_of_a_small_sphere_in_water_um2_per_um3": {"400 to 700 nm": 13, "700 to 1350 nm": 4.1}, "mean_interband_ε2_from_800_to_2500_nm": 34}, "ground_state": {"method": "r²SCAN", "program": "dft", "energy_above_hull_meV_per_atom": 110, "magnetic_order": "none"}, "notes_on_the_results": {"notes": ["The free electrons' plasma energy is 6.95 eV (7.5 across c and 5.8 along c). The plasmon is given for light polarised across c, where the crystal conducts best. That polarisation's ε₁ first rises through zero at 9.30 eV, but with an ε₂ of 2.5 that is too damped to count as a plasmon. With such a loss a zero counts only if its width is under a fifth of its energy, and this one's width is 4.97 eV. The lowest zero that is sharp, or has little loss, is the plasmon at 12.06 eV.", "Up to 8 eV, the mean ε₂ of the transitions between bands has local peaks of 42 at 0.8 eV and 28 at 1.9 eV. For light polarised across c, the ε₂ of the transitions between bands is already over 1 at 0.3 eV, the lowest energy that is looked at, so no onset is given. A clear window, in which it stays under 1 just above the plasmon, is looked for only where the plasmon lies under 5 eV.", "At 633 nm, depending on the polarisation, it reflects 65% across c and 70% along c, a contrast of 5 points.", "Between 0.5 and 5 eV, a small sphere of it in water absorbs with its most prominent peak at 4.88 eV, where its cross-section for each volume is 126 μm² per μm³ and ε is −2.4 + 3.6i for the polarisation that absorbs most. The sphere's plasmon needs ε₁ near −3.5 and a small ε₂."]}, "run_times": {"this_property": ["r²SCAN single point with independent-particle optics (3 atoms, 1,500 k-points, 37 bands, k·p interpolation between the k-points): 23 s on 4 vCPUs (Intel Xeon)."]}}